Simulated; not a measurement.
{"formula": "La11Mg9Pd4", "space_group": "Cmmm", "property": "relaxed structure and formation energy", "method": {"name": "r²SCAN", "program": "dft", "known_error": "On alloys and other crystals with few anions or none in our tests, it missed measured formation enthalpies by 0.05 eV per atom and volumes by 1.5% on average. Its competing phases and elements may have used any of our builds. Put on one zero, their energies agreed within 0.13 meV per atom in nine of ten, but about one magnetic run in fifty ended in another state."}, "notes": ["A learned potential took the relaxation's first steps, and DFT finished it. No distortion of lower symmetry was looked for, except any that an order of spins or orbitals brings, so the crystal may be unstable against one.", "The hull is built from a list of measured and predicted phases of these elements, in the same method. Most of those were relaxed by a learned potential and then loosely by DFT, which in a few left the potential's cell as it was.", "In our tests the cohesive energies of 22 transition metals missed by 0.4 eV per atom on average, and a compound carries its elements' errors in proportion.", "The states at the Fermi level are averaged over about 0.1 eV.", "A label such as La1 counts that element's sites, in the structure's order.", "The formation energy is relative to double hcp La, hcp Mg and fcc Pd (ferromagnetic in r²SCAN, unlike the real metal; the moments lower that metal by about 10 meV per Pd atom).", "Our list of phases has no other structure of this formula, so none was compared."], "caution": "Some of these results are doubtful; see the notes after them.", "values": {"formation_energy_eV_per_atom": -0.383, "energy_above_hull_meV_per_atom": 1, "cohesive_energy_eV_per_atom": 3.51, "band_gap_eV": 0.0, "states_at_fermi_level_per_eV_per_atom": 0.83, "unenhanced_sommerfeld_coefficient_mJ_per_K2_per_mol_of_atoms": 1.95, "density_g_per_cm3": 5.21, "volume_Å3_per_atom": 28.86, "magnetic_order": "antiferromagnetic", "kind_of_order_is_decided_in_this_method": false, "net_moment_μB_per_formula_unit": 0.0, "dimensions_of_bonding": 3, "is_polar": false, "nearest_neighbours_Å": {"La–Pd": 3.01, "Mg–Mg": 3.18, "Mg–Pd": 3.18, "La–Mg": 3.38}, "neighbours": {"La1": "8 Mg at 3.40 Å and 4 La (2 at 3.64 and 2 at 3.93 Å) [cuboctahedron]", "La2": "4 Pd at 3.10 Å, 6 Mg (2 at 3.53 and 4 at 3.56 Å) and 2 La at 3.93 Å", "La3": "8 Mg (4 at 3.47 and 4 at 3.60 Å) and 5 La (1 at 3.64, 2 at 3.77 and 2 at 3.93 Å)", "La4": "4 Pd at 3.10 Å, 6 Mg (2 at 3.53 and 4 at 3.58 Å) and 6 La (2 at 3.93, 2 at 4.03 and 2 at 4.15 Å)", "La5": "2 Pd at 3.01 Å (82° apart), 6 Mg (2 at 3.38, 2 at 3.41 and 2 at 3.60 Å) and 6 La at 3.65 to 4.05 Å", "Mg1": "4 Pd at 3.27 Å and 8 La at 3.53 Å", "Mg2 and Mg3": "1 Mg at 3.18 to 3.27 Å, 1 Pd at 3.18 to 3.25 Å and 8 La at 3.38 to 3.60 Å", "Pd": "6 La (2 at 3.01 and 4 at 3.10 Å) and 3 Mg (1 at 3.18, 1 at 3.25 and 1 at 3.27 Å)"}, "shortest_distances_of_other_pairs_Å": {"Pd–Pd": 3.93}, "lowest_mixture_of_other_formulas": [{"formula": "LaMg", "space_group": "Pm-3m", "share_of_atoms": 0.417, "formation_energy_eV_per_atom": -0.125, "structure_is_from": "the Materials Project"}, {"formula": "LaMgPd", "space_group": "P-62m", "share_of_atoms": 0.417, "formation_energy_eV_per_atom": -0.659, "structure_is_from": "the Materials Project"}, {"formula": "La4MgPd", "space_group": "F-43m", "share_of_atoms": 0.167, "formation_energy_eV_per_atom": -0.346, "structure_is_by_analogy": true}], "energy_above_that_mixture_meV_per_atom": 1}, "structure": {"cell": {"a": 15.319, "b": 23.02, "c": 3.928}, "sites": [["La", "2a", 0, 0, 0], ["La", "4g", 0.3089, 0, 0], ["La", "4i", 0, 0.1582, 0], ["La", "4i", 0, 0.3724, 0], ["La", "8p", 0.2549, 0.3291, 0], ["Mg", "2c", 0.5, 0, 0.5], ["Mg", "8q", 0.1037, 0.2619, 0.5], ["Mg", "8q", 0.1467, 0.0709, 0.5], ["Pd", "8q", 0.1507, 0.3995, 0.5]], "relaxed_in": "r²SCAN", "before_relaxation": {"source": "a guess, made by putting other elements into a known structure and scaling its cell", "space_group": "Cmmm", "cell": {"a": 15.375, "b": 23.099, "c": 3.884}, "sites": [["La", "2a", 0, 0, 0], ["La", "4g", 0.3127, 0, 0], ["La", "4i", 0, 0.1555, 0], ["La", "4i", 0, 0.3725, 0], ["La", "8p", 0.2474, 0.3325, 0], ["Mg", "2c", 0.5, 0, 0.5], ["Mg", "8q", 0.1037, 0.259, 0.5], ["Mg", "8q", 0.1498, 0.0702, 0.5], ["Pd", "8q", 0.1497, 0.401, 0.5]]}}, "notes_on_the_results": {"notes": ["The magnetic order is undecided, since the lowest states are too close to rank with confidence. DFT often gives a metal weak moments that the real one lacks, so this one's may not be real."]}, "run_times": {"relaxation_and_ground_state": ["The learned potential PET-MAD, first guess at the structure, which DFT may not use (24 atoms): 15 s on 4 vCPUs (AMD EPYC).", "r²SCAN single point (24 atoms, 18 k-points, spin-polarised): 1.9 min on 4 vCPUs (Intel Xeon).", "r²SCAN single point, 19 runs: from 11 s (24 atoms, 56 k-points, light settings) to 8.9 min (48 atoms, 40 k-points, spin-polarised, light settings) on 16 vCPUs, summing to 38 min.", "r²SCAN relaxation (24 atoms, 64 k-points, spin-polarised, 4 steps): 47 s on 16 vCPUs (Intel Xeon).", "r²SCAN single point with band energies (48 atoms, 84 k-points, bands at 54 k-points, spin-polarised): 3.0 min on 16 vCPUs (AMD EPYC).", "Together these used 11 vCPU-hours."]}}